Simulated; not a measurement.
{"formula": "CrHfF6", "space_group": "I4/mmm", "property": "band gap", "method": {"name": "HSE06, without phonons or spin–orbit coupling, but for the values that name the coupling", "program": "dft", "known_error": "In our tests on 44 magnetic insulators of 3d metals, HSE06 missed the measured gap, mostly an edge of absorption, by 0.7 eV on average, and was usually too wide."}, "notes": ["Whether the gap is direct is judged in the zone of the magnetic cell, which is twice as large as the crystal's primitive cell and folds its bands.", "Excitations within a partly filled d shell can absorb light far below this gap.", "That is with the moments along c, and is only an estimate, since a magnet's band edges may be other states in the two methods.", "The remaining notes are on the crystal's structure and ground state.", "r²SCAN+U can choose the wrong magnetic order, or give one to a crystal that really has none."], "caution": "The crystal's structure or ground state is in some doubt; see the notes after the results.", "structure": {"cell": {"a": 5.682, "c": 8.57}, "sites": [["Cr", "2a", 0, 0, 0], ["Hf", "2b", 0, 0, 0.5], ["F", "4e", 0, 0, 0.2693], ["F", "8h", 0.2495, 0.2495, 0]], "relaxed_in": "r²SCAN+U (U = 1 eV on Cr)", "starting_structure": "a calculated one, made by putting other elements into a structure from the Materials Project or the Crystallography Open Database and relaxing it with the learned potential PET-OMat"}, "values": {"band_gap_eV": 3.89, "gap_type": "indirect", "least_direct_gap_eV": 3.98, "band_gap_with_spin_orbit_eV": 3.89, "sizes_of_the_largest_moments_within_atomic_spheres_μB": {"Cr": 3.18}}, "ground_state": {"method": "r²SCAN+U", "program": "dft", "energy_above_hull_meV_per_atom": 34, "band_gap_eV": 1.79, "band_gap_with_spin_orbit_eV": 1.79, "magnetic_order": "antiferromagnetic"}, "notes_on_the_results": {"notes": ["Spin–orbit coupling doesn't change the gap in r²SCAN+U on this structure, and so is taken not to change HSE06's.", "The remaining notes are on the crystal's structure and ground state.", "The lowest calculated mixture of competing phases rests on the fitted energy of Cr, with which that metal's compounds are usually off by 0.1 eV for each of its atoms, and seldom by over 0.3. Alloys and other metal-rich compounds of Cr are left out in r²SCAN+U, and one of them might lower the mixture."]}, "run_times": {"this_property": ["HSE06 single point (16 atoms, 32 k-points, spin-polarised): 16 s on 16 vCPUs (AMD EPYC)."]}}